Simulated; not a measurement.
{"formula": "Yb2FeC4", "space_group": "Ibam", "property": "electric field gradients and quadrupole couplings", "method": {"name": "r²SCAN", "program": "dft", "known_error": "In our tests on 74 crystals, none a known magnet or with a U, 83 quadrupole couplings lay typically 10% from the measured ones, but small ones can be far off, and in four salts with nearly degenerate d orbitals Fe's Mössbauer splittings were mostly 1.6 to 3 times too large."}, "notes": ["The gradients are for atoms at rest. Vzz is the tensor's principal value of largest size. A site's number counts its element's sites in the structure's order.", "Spin–orbit coupling is left out, which can move the gradients at and beside Yb. In our tests it moved some heavy elements' by next to nothing, and Bi's in Bi₂Se₃ by over half.", "The remaining notes are on the crystal's structure and ground state.", "r²SCAN binds trivalent Yb too weakly, by about 0.6 eV for each Yb atom beyond its usual error, and divalent YbCl₂ by 0.4, in our tests against measurement. It also puts Yb's filled 4f levels too high, which narrows the gap of a compound of divalent Yb or closes it. r²SCAN puts the magnetic metals Cr, Fe and Co too low in energy beside many of their compounds, so one that has been made can seem unstable, most of all where that element is among its competing phases.", "r²SCAN can give a metal moments that are too large, or that the real one lacks, and can choose the wrong order."], "caution": "Some of these results are doubtful; see the notes after them.", "structure": {"cell": {"a": 7.568, "b": 9.581, "c": 4.97}, "sites": [["Yb", "8j", 0.1589, 0.3561, 0], ["Fe", "4a", 0, 0, 0.25], ["C", "8j", 0.1544, 0.6282, 0], ["C", "8j", 0.1789, 0.0853, 0]], "relaxed_in": "r²SCAN", "starting_structure": "a calculated one from the Materials Project"}, "values": {"sites": {"Yb": {"Vzz_1e21_V_per_m2": null}, "Fe": {"Vzz_1e21_V_per_m2": 7.5, "asymmetry": 0.4}, "C1": {"Vzz_1e21_V_per_m2": -3.67, "asymmetry": 0.23, "Vzz_axis": "towards a neighbouring C"}, "C2": {"Vzz_1e21_V_per_m2": -3.94, "asymmetry": 0.11, "Vzz_axis": "towards a neighbouring C"}}}, "ground_state": {"method": "r²SCAN", "program": "dft", "energy_above_hull_meV_per_atom": 26, "magnetic_order": "antiferromagnetic"}, "notes_on_the_results": {"notes": ["In 10²¹ V/m², Vzz comes out as −8.01 (asymmetry 0.29) at Yb. That isn't given as a value, since the f shell may be partly filled, and this calculation can't be relied on for which of its orbitals are filled.", "By Löwdin's projections, C1's p orbital along the axis of Vzz holds 1.17 electrons, and the two across it 1.01 each on average; C2's p orbital along the axis of Vzz holds 1.21 electrons, and the two across it 1.03 each on average. These counts move charge from anions to cations, so they compare only between sites with like neighbours, and to about 0.03 electron. In our tests an imbalance of under 0.2 electron followed the gradient poorly.", "At Fe, a coarser mesh of k-points may change the gradient by up to a quarter, or by 0.04 × 10²¹ V/m² where it is small.", "The gradients are those of the magnetic state, whose order, uneven filling of the orbitals or slight distortion can give a site a gradient or an asymmetry that the structure's symmetry forbids. Where it makes a site's atoms differ, the largest is given. Vzz runs from −8.01 to −3.67 at Yb.", "The remaining notes are on the crystal's structure and ground state.", "In its magnetic order, a distortion shifts atoms by up to 0.02 Å, which is averaged out in the structure that is given.", "Spin–orbit coupling takes the ground state's density of states at the Fermi level from 0.74 to 1.03 per eV per atom. So large a change may come from a sharp peak, and is then unreliable."]}, "run_times": {"this_property": ["r²SCAN single point with electric field gradients, 2 runs (28 atoms, spin-polarised): 3.5 min (200 k-points) and 4.3 min (336 k-points) on 16 vCPUs (AMD EPYC).", "r²SCAN single point (28 atoms, 280 k-points, spin-polarised): 6.0 min on 16 vCPUs (AMD EPYC).", "Together these used 3.6 vCPU-hours."]}}